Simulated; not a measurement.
{"formula": "HfO2", "space_group": "P4_2/nmc", "property": "a dopant's or impurity's charge states, levels and formation energy", "of": {"defect": "Sr on Hf's site"}, "series": ["Guests on Hf's site in HfO2 (P4_2/nmc)", "Sr on Hf's site in different crystals"], "results": {"r²SCAN": {"method": {"name": "r²SCAN supercell at one k-point, searched from several starting structures in PBEsol, corrected for its size, and set against HSE06's band edges, with the energies of the states that are stable or nearly so from a larger supercell of 144 atoms", "program": "VASP 6.6.1 for the supercells and the alignment of the band edges, and our DFT code for the host's permittivities, gap in HSE06 and competing phases, with our own scripts for the search, the relaxations and the size correction", "known_error": "As it's run here, against 16 measured levels of s and p elements on a site (12 in Si or Ge), this method was 0.09 eV off on average, or 7% of the gap (34% at worst), where guessing mid-gap is 31% off. That passed our mark. It gave no value for 2 more. The tests of the method as it's run here weren't blind: the calculation, and our rules for which values count, were refined after results on those cases had been seen, though nothing was fitted to them. Formation energies were checked only for 8 interstitial 3d metals in Si, and were 0.43 eV (16%) from measured ones on average, and mostly too low.", "formation_energies": "They are VASP's, all lowered by 0.02 eV, which is our DFT code's difference from it on single points at a charge of −2, each with its own elements. That is because VASP's PAW files here are lighter."}, "values": {"host_band_gap_in_HSE06_eV": 6.37, "stable_charges": null, "transition_levels": [{"charges": "0/-2", "above_valence_band_eV": null, "below_conduction_band_eV": null}], "formation_energy_with_fermi_level_at_valence_band_top_eV": {"0": null, "-2": 6.51}, "formation_energy_with_fermi_level_in_mid_gap_eV": 0.15, "growth_for_these_energies": {"favours_the_defect": "most", "chemical_potentials_from_elements_at_0_K_eV": {"Sr": -5.86, "Hf": -9.07}, "in_equilibrium_with": ["O₂ gas at 1000 K and 1 bar", "solid SrHfO₃ from the Materials Project"]}}, "bader_charges": {"method": "Bader's partition of r²SCAN's density in our DFT code, on VASP's structures and spins, in units of e. They are usually much smaller than formal charges.", "by_the_cell's_charge": {"0": {"guest": 1.6, "atom_that_it_replaces": 2.74, "nearest_neighbours": [{"element": "O", "count": 8, "mean_charge": -1.31, "in_the_perfect_crystal": -1.37}]}, "−2": {"guest": 1.57, "atom_that_it_replaces": 2.74, "nearest_neighbours": [{"element": "O", "count": 8, "mean_charge": -1.4, "in_the_perfect_crystal": -1.37}]}}}, "second_code": {"method": "Our DFT code repeated the stable states in r²SCAN as single points on VASP's structures and spins, with its own PAW files and its own energies of the elements. It then searched each for a lower electronic state, with the spin free and the atoms held. The structures, the band edges, any change in a larger supercell and any hydrogen-like estimate are taken from the first calculation, so those aren't checked.", "formation_energy_from_the_elements_in_mid_gap": {"VASP_eV": 3.38, "dft_eV": 3.35, "difference_as_percent": -0.7}, "search_by_charge": {"0": "It found no state more than 0.05 eV lower.", "−2": "It found no state more than 0.05 eV lower."}}}, "HSE06": {"method": {"name": "HSE06 supercell at one k-point, with the atoms relaxed from where r²SCAN left them after a search in PBEsol, and corrected for its size, with r²SCAN's changes of energy in a larger supercell of 144 atoms", "program": "Our DFT code, after the semilocal runs in VASP 6.6.1, with our own scripts for the search, the relaxations and the size correction", "known_error": "As it's run here, against 18 measured levels of s and p elements on a site (13 in Si or Ge), this method was 0.08 eV off on average, or 9% of the gap (36% at worst), and mostly too high, where guessing mid-gap is 32% off. That passed our mark. The tests of the method as it's run here weren't blind: the calculation, and our rules for which values count, were refined after results on those cases had been seen, though nothing was fitted to them."}, "values": {"host_band_gap_eV": 6.33, "stable_charges": null, "transition_levels": [{"charges": "0/-2", "above_valence_band_eV": null, "below_conduction_band_eV": null}]}}, "DD-RSH-CAM": {"method": {"name": "DD-RSH-CAM supercell at one k-point, with the atoms relaxed from where r²SCAN left them after a search in PBEsol, and corrected for its size, with r²SCAN's changes of energy in a larger supercell of 144 atoms", "program": "Our DFT code, after the semilocal runs in VASP 6.6.1, with our own scripts for the search, the relaxations and the size correction", "known_error": "As it's run here, against 16 measured levels of s and p elements on a site (13 in Si or Ge), this method was 0.10 eV off on average, or 10% of the gap (42% at worst), and mostly too high, where guessing mid-gap is 31% off. That passed our mark. It gave no value for 2 more. The tests of the method as it's run here weren't blind: the calculation, and our rules for which values count, were refined after results on those cases had been seen, though nothing was fitted to them."}, "values": {"host_band_gap_eV": 7.35, "stable_charges": null, "transition_levels": [{"charges": "0/-2", "above_valence_band_eV": null, "below_conduction_band_eV": null}]}}}, "agreement": "No functional gave this defect settled charges or levels, so there are none to compare.", "formation_energy_from_the_elements_in_mid_gap": {"about": "The guest comes from its element at 0 K, and any atom that it replaces returns to its own, so no compound limits their chemical potentials. The Fermi level is in the middle of HSE06's gap, and each method has its own lowest charge there. The elements have r²SCAN's structures and magnetic orders in each method, but for weak moments and moves worth under 0.05 eV, and any change that r²SCAN found in a larger supercell is added in each. Unless it's noted otherwise, the r²SCAN and rev-vdW-DF2 values are VASP's, shifted by our DFT code's difference from it on single points in r²SCAN. The HSE06 value comes from the same code and supercells as its levels, with no dispersion forces. The rev-vdW-DF2 value comes from single points in VASP on r²SCAN's structures and spins, at each charge within 0.5 eV of the lowest in r²SCAN. HSE06's and rev-vdW-DF2's formation energies haven't been checked against measurements. HSE06's value rests on elemental Hf, and a hybrid is poorly suited to a metal with partly filled d bands.", "r²SCAN": {"program": "VASP, shifted towards our DFT code", "charge": -2, "energy_eV": 3.35}, "HSE06": {"program": "our DFT code", "charge": -2, "energy_eV": 3.61, "by_charge_with_fermi_level_at_valence_band_top_eV": {"−2": 9.95}}, "rev-vdW-DF2": {"program": "VASP, shifted towards our DFT code", "charge": -2, "energy_eV": 3.1}, "agreement": {"on_the_sign": "they agree", "spread_eV": 0.51, "spread_as_percent_of_the_mean_size": 15}}, "explaining_quantities": {"about": "These are for the first supercell, and the charges that came out stable, except those whose energy is only an estimate. Each functional relaxes from the last one's structure, and stops once it's predicted to gain under 8 meV more (16 in r²SCAN, after its first step), so distances may be a few hundredths of an Å off its own minimum, or still the last one's. One k-point can split bonds that should be equal, by as much as 6% for a soft centre in a narrow gap, and so a splitting of that size doesn't show a real distortion. A guest's move off its site may be false too. Orbitals are Kohn–Sham ones at the supercell's one k-point, which misses the band edges, and count from that functional's own valence-band top with no correction for the cell's charge, so they aren't transition levels. The nearest atoms needn't all be bonded.", "host_band_edges_on_r²SCAN's_structure_with_the_mean_potentials_aligned": {"r²SCAN": {"valence_band_top_eV": 0.0, "conduction_band_bottom_eV": 5.25}, "HSE06": {"valence_band_top_eV": -0.68, "conduction_band_bottom_eV": 5.68}}, "host_static_permittivity_in_r²SCAN_principal_values": [16.7, 175.3, 175.3], "r²SCAN": {"moments_and_shares": "within VASP's atomic spheres", "nearest_atoms_of_the_replaced_atom_Å": {"O": [2.05, 2.05, 2.05, 2.05, 2.39, 2.39, 2.39, 2.39]}, "by_charge": {"0": {"is_settled": false, "nearest_atoms_Å": {"O": [2.35, 2.41, 2.42, 2.44, 2.5, 2.52, 2.55, 2.83]}, "guest_off_its_site_Å": 0.11, "largest_move_of_a_host_atom_Å": 1.18, "the_cell's_moment_μB": 0, "highest_filled_orbital": {"eV": 0.01, "percent_on_the_guest": 0}, "lowest_empty_orbital": {"eV": 3.73, "percent_on_the_guest": 3}}, "-2": {"is_settled": false, "no_atom_moved_in_this_functional": true, "nearest_atoms_Å": {"O": [2.37, 2.37, 2.38, 2.38, 2.5, 2.5, 2.51, 2.53]}, "guest_off_its_site_Å": 0.03, "largest_move_of_a_host_atom_Å": 0.35, "the_cell's_moment_μB": 0, "highest_filled_orbital": {"eV": -0.03, "percent_on_the_guest": 0}, "lowest_empty_orbital": {"eV": 5.32, "percent_on_the_guest": 1}}}}, "HSE06": {"moments_and_shares": "Hirshfeld's and Voronoi's, in our DFT code", "nearest_atoms_of_the_replaced_atom_Å": {"O": [2.06, 2.06, 2.06, 2.07, 2.38, 2.38, 2.38, 2.38]}, "by_charge": {"0": {"is_settled": false, "nearest_atoms_Å": {"O": [2.33, 2.4, 2.42, 2.43, 2.49, 2.51, 2.53, 2.85]}, "guest_off_its_site_Å": 0.1, "largest_move_of_a_host_atom_Å": 1.2, "the_cell's_moment_μB": 0, "highest_filled_orbital": {"eV": 0.01, "percent_on_the_guest": 0}, "lowest_empty_orbital": {"eV": 5.75, "percent_on_the_guest": 5}}, "-2": {"is_settled": false, "nearest_atoms_Å": {"O": [2.37, 2.38, 2.38, 2.38, 2.48, 2.49, 2.49, 2.5]}, "guest_off_its_site_Å": 0.03, "largest_move_of_a_host_atom_Å": 0.34, "the_cell's_moment_μB": 0, "highest_filled_orbital": {"eV": -0.04, "percent_on_the_guest": 0}, "lowest_empty_orbital": {"eV": 6.46, "percent_on_the_guest": 1}}}}, "DD-RSH-CAM": {"moments_and_shares": "Hirshfeld's and Voronoi's, in our DFT code", "nearest_atoms_of_the_replaced_atom_Å": {"O": [2.06, 2.06, 2.06, 2.06, 2.38, 2.38, 2.38, 2.39]}, "by_charge": {"0": {"is_settled": false, "nearest_atoms_Å": {"O": [2.34, 2.4, 2.42, 2.44, 2.49, 2.52, 2.53, 2.87]}, "guest_off_its_site_Å": 0.09, "largest_move_of_a_host_atom_Å": 1.21, "the_cell's_moment_μB": 0, "highest_filled_orbital": {"eV": -0.02, "percent_on_the_guest": 0}, "lowest_empty_orbital": {"eV": 6.95, "percent_on_the_guest": 6}}, "-2": {"is_settled": false, "nearest_atoms_Å": {"O": [2.37, 2.38, 2.38, 2.38, 2.49, 2.49, 2.5, 2.51]}, "guest_off_its_site_Å": 0.03, "largest_move_of_a_host_atom_Å": 0.34, "the_cell's_moment_μB": 0, "highest_filled_orbital": {"eV": -0.06, "percent_on_the_guest": 0}, "lowest_empty_orbital": {"eV": 7.47, "percent_on_the_guest": 2}}}}}, "structure": {"host": {"relaxed_in": "r²SCAN", "relaxed_by": "our DFT code", "origin_choice": 2, "cell": {"a": 3.576, "c": 5.202}, "sites": [["Hf", "2a", 0.75, 0.25, 0.75], ["O", "4d", 0.25, 0.25, 0.0538]], "starting_structure": "a calculated one from the Materials Project"}, "defect_in_r²SCAN": {"supercell_vectors_Å": [[3.576, 7.153, -5.202], [3.576, 7.153, 5.202], [7.153, -3.576, -5.202]], "the_16_nearest_atoms_from_the_guest_by_charge_Å": {"0, not settled": [["O", -1.99, 0.02, -1.24], ["O", -0.04, 2.1, 1.18], ["O", 2.05, 0.12, -1.29], ["O", 1.91, 0.01, 1.52], ["O", 0.01, -1.88, -1.64], ["O", -1.92, 0.1, 1.62], ["O", 0.09, 1.99, -1.59], ["O", -0.89, -2.46, 1.08], ["Hf", -3.53, 0.09, 0.03], ["Hf", 1.62, 1.85, 2.59], ["Hf", -1.67, 1.79, -2.61], ["Hf", 3.58, -0.07, 0.02], ["Hf", -1.78, -1.73, -2.69], ["Hf", -1.78, -1.59, 2.78], ["Hf", -1.83, 2.01, 2.48], ["Hf", 1.8, -1.75, -2.69]], "-2, not settled": [["O", -2.03, -0.01, -1.22], ["O", -0.01, -2.05, 1.2], ["O", -0.04, 2.04, 1.21], ["O", 2.04, 0.03, -1.23], ["O", 0.0, -1.91, -1.62], ["O", 0.0, 1.91, -1.62], ["O", 1.92, 0.0, 1.62], ["O", -1.93, -0.02, 1.63], ["Hf", 3.56, -0.08, 0.07], ["Hf", -3.57, 0.03, 0.07], ["Hf", 0.0, 3.57, -0.11], ["Hf", 0.0, -3.58, -0.11], ["Hf", -1.79, 1.69, -2.63], ["Hf", 1.78, -1.74, -2.62], ["Hf", 1.65, 1.78, 2.68], ["Hf", -1.67, -1.81, 2.68]]}}}, "notes": {"on all the methods": ["Charges from 0 to −2 were calculated, in a supercell of 60 atoms whose images lie 9.5 Å apart. There, at one mean-value k-point, away from Γ, VASP relaxed 56 defect structures with PBEsol, and then, with r²SCAN, the best at each charge that the defect held. A relaxation stops, often at its first step in the second functional, once it is predicted to gain under 4 meV more in the first or 8 meV in the second (16 after its first step), and that gain is counted. One that runs out of steps may have up to 50 meV left. The size correction (after Kumagai and Oba) uses a static permittivity of 17 to 175 by axis. Of the structures in PBEsol, 28 began from random distortions, at charges of 0, −1 and −2, and 20 of these came to no usable end. Where PBEsol left other forms near the best there, the lowest few were relaxed in r²SCAN too. Next, two in PBEsol began from the best structure of a nearby charge. Last, at 0, nine in PBEsol began with two of the host's O atoms joined, which led to a lower state at a charge of 0. That stage, with its finds carried to nearby charges, lowered the first supercell's own state by 0.76 eV at 0.", "At a charge of 0 the search's last stage found a form 0.2 eV lower in PBEsol. It isn't counted, since it moved atoms too far out for this cell, may have distorted the crystal as a whole, or didn't settle in r²SCAN, so such a state isn't ruled out, and the energy and levels at that charge may be off by as much. No run was made at a positive charge, since the search stops where PBEsol shows no level of the defect's own for more holes, so such a state isn't ruled out.", "This Sr has no valence electron left to give once the defect's charge is −2, so at 0 the further holes are on the host's atoms.", "Only the nearest neighbours are listed, so longer bonds may be left out.", "Every value leaves out spin–orbit coupling, which in r²SCAN hardly changes the host's gap.", "The host was relaxed with its symmetry kept. On a coarser k-mesh that both codes took, VASP's gap with the supercell's PAW files differs from our DFT code's in HSE06 by −0.059 eV (−0.9%), and in DD-RSH-CAM by −0.156 eV (−2.1%). The conduction-band bottom is set by our DFT code's gap, so depths below it from VASP's cells would change by as much against VASP's own.", "DD-RSH-CAM's share of exact exchange comes from the electronic permittivity in r²SCAN, and wasn't made self-consistent. Fitted to the screening in the random-phase approximation on r²SCAN's bands, its inverse range is 1.53 Å⁻¹.", "The search can still miss a lower structure. In 91 settled defects of a random sample, twelve further random starting structures at each charge that they held lowered the least energy at some Fermi level by over 0.1 eV in 11, in r²SCAN's first supercell. The median of those falls was 0.4 eV (17% of the gap), and the largest 1.9 eV. Counting unstable charges too, 27 of 424 states fell by over 0.1 eV. This record's values include no such further random structures.", "To scale any error here, 0.1 eV is 1.6% of this crystal's gap in HSE06. The tests and other runs of ours that the methods' notes cite mostly used earlier builds of the programs."], "on r²SCAN": ["Aligned by the mean electrostatic potential, HSE06's valence-band top lies 0.68 eV below r²SCAN's, and its conduction-band bottom 0.43 eV above r²SCAN's, whose gap is 5.25 eV with the supercell's settings. Unless it is said below, a deep level stays put while those edges move, so its depth changes by that edge's shift.", "With r²SCAN, VASP also relaxed the states that are stable or nearly so in a larger supercell, of 144 atoms whose images lie 12.6 Å apart, and corrected them likewise. That changed their energies by −0.23 eV at 0, +0.06 eV at −1, +0.09 eV at −1 with the hole trapped and +0.14 eV at −2. The results include those changes, while the structures and the relaxation that follows a capture are the first cell's. Any other charge takes the change of the nearest one that was repeated without a trapped carrier. Counting from the valence-band top, the first cell alone gave (0/−2) at 1.28 eV. Not all of that is settled. A still larger cell might move (0/−2) and the formation energy by up to as much again, either way.", "At a charge of −2, it has 8 O at 2.37 to 2.53 Å, where Hf had 8 O at 2.06 to 2.39 Å. At a charge of 0, it has 8 O at 2.35 to 2.83 Å, where Hf had 8 O at 2.06 to 2.39 Å, and one O atom has moved 1.2 Å away from the defect's site, and two O have formed a bond of 1.51 Å.", "The following capture's numbers are only for information, and aren't settled, since one of its two states is never stable. At a charge of −1 the defect can capture an electron from the conduction-band bottom, which frees 5.17 eV. The atoms then move, by 5.0 amu^½ Å in mass-weighted distance, and give 1.70 eV to phonons, so the emission peaks at 3.47 eV. Of that relaxation, 0.48 eV is the correction for the cell's size, mostly for the ions' polarisation beyond it. The motion and its forces are only those within the cell. By the forces that set off that motion, the phonons' mean energy is 50 meV, and so the Huang–Rhys factor is 34. That makes the band 0.69 eV wide at half its height in the cold, and 0.79 eV at 300 K. The two states' parabolas cross 1.8 eV up, which is the classical barrier to capture without light. Any error in HSE06's gap passes into these energies. This capture is at the level (−1/−2), 1.19 eV above the valence-band top and 5.17 eV below the conduction-band bottom. That isn't among the levels above, since the state at a charge of −1 misses being stable by 0.27 eV where it comes nearest. In that state the hole traps itself. It is shared by two O, which close from 2.59 to 2.24 Å and hold 53% and 27% of its orbital.", "At a charge of 0 a lower form was found that couldn't be counted, so its energy and levels aren't settled.", "These numbers aren't settled, and are only for information. The charges that came out stable are 0 and −2. With the Fermi level at the valence-band top, the formation energy came out at 3.58 eV at a charge of 0. Counted from the valence-band top, the runs put the level (0/−2) at 1.47 eV.", "With the Fermi level at the valence-band top, the formation energy is 5.32 eV at a charge of −1. By these runs that charge is never stable.", "O₂ is taken as no richer than at 1000 K and 1 bar, and all else is at 0 K. With the Fermi level less than 3.11 eV below the conduction-band bottom its energy is below zero, so it would form until it had pushed the Fermi level back.", "HSE06 often makes so wide a gap too narrow, by a few tenths of an eV or, in the widest, by over 2 eV, so levels may lie further from one edge or both than is given, and one just inside the true gap may be missed. The edges' error also passes into the formation energies of charged states, and of those with a shallow or localised carrier.", "The chemical potentials rest on energies at 0 K in r²SCAN, by our DFT code, of the elements, the host and any competing phases, each relaxed within its symmetry and searched for lower magnetic states in small cells. Those phases were picked from lists of known and predicted crystals by earlier calculations and learned potentials' estimates, so one may have been missed. Unmeasured cells that seem to be only the host with a little of the guest weren't counted.", "By these energies, which may misrank them, this crystal lies at least 48 meV per atom above another form of its formula. Competing phases that are at least four fifths that formula were raised by as much for that part of their atoms, or that difference would count many times over.", "Between the charges 0 and −2 this Sr's Bader charge changes by only 0.03 e, so the carriers that make that difference probably lie mostly on the host's atoms."], "on HSE06": ["Our DFT code then relaxed the perfect cell and four of the defect's structures in HSE06, on the same lattice. The perfect cell's atoms moved by up to 0.02 Å, which gained 0.04 eV, and the defect's structures were given the same moves beforehand. The valence-band top and the gap of 6.33 eV are HSE06's by our DFT code for the crystal's own cell, whose atoms were relaxed likewise, but on a k-mesh and with its symmetry kept. That narrowed the gap by 0.03 eV.", "The study in r²SCAN has these doubts. At a charge of 0 a lower form was found that couldn't be counted, so its energy and levels aren't settled. The hybrid started only from its structures, so a level beside a charge of 0 isn't settled here either.", "At each structure's end our DFT code searched for a lower electronic state, with the net spin free. The atoms were held in that search, so it can miss a state that is lower only once they have moved. For the states that count it found none more than 0.03 eV lower.", "With r²SCAN, VASP also relaxed the states that are stable or nearly so in a larger supercell, of 144 atoms whose images lie 12.6 Å apart, and corrected them likewise. That changed their energies by −0.23 eV at 0, +0.09 eV at −1 and +0.14 eV at −2. HSE06 wasn't run in that cell, and its energies at those charges are given the same changes. A still larger cell might move a level by up to as much again, either way. Any other charge takes the change of the nearest one that was repeated without a trapped carrier. Where its own hole is spread and not trapped, that state takes the change of the one without it.", "As the Fermi level rises through the gap, the defect's charge seems to go from 0 to −2. (0/−2) isn't settled, and came out 1.60 eV above the valence-band top and 4.74 eV below the conduction-band bottom. It takes more than one electron at once (negative U), and there the charge −1 lies 0.71 eV higher. No positive state was found to be stable in the gap.", "Counting from the valence-band top, the study from r²SCAN's energies, in HSE06's gap of 6.37 eV on r²SCAN's structure, has (0/−2) at 1.47 eV. Not all of that study's levels are settled.", "At a charge of −2, it has 8 O at 2.37 to 2.50 Å, where Hf had 8 O at 2.07 to 2.38 Å. At a charge of 0, it has 7 O at 2.33 to 2.53 Å, where Hf had 8 O at 2.07 to 2.38 Å (of which 1 O is now 2.85 Å away), and one O atom has moved 1.2 Å away from the defect's site, and two O have formed a bond of 1.46 Å.", "The defect's own relaxation in HSE06 gained 0.07 eV at 0, 0.03 eV at −1 and 0.01 eV at −2.", "HSE06 often makes so wide a gap too narrow, by a few tenths of an eV or, in the widest, by over 2 eV, so levels may lie further from one edge or both than is given, and one just inside the true gap may be missed."], "on DD-RSH-CAM": ["Our DFT code then relaxed the perfect cell and four of the defect's structures in DD-RSH-CAM, on the same lattice. The perfect cell's atoms moved by up to 0.02 Å, which gained 0.02 eV, and the defect's structures were given the same moves beforehand. The valence-band top and the gap of 7.35 eV are DD-RSH-CAM's by our DFT code for the crystal's own cell, whose atoms were relaxed likewise, but on a k-mesh and with its symmetry kept. That narrowed the gap by 0.01 eV. DD-RSH-CAM's share of exact exchange falls from 100% at short range to 21% at long range, which is the inverse of the crystal's electronic permittivity, and is half way between at 0.3 Å. Where a band edge is made of d levels whose shell isn't full, DD-RSH-CAM's gap can be far too wide: by 1 to 3 eV in the monoxides from MnO to NiO (Liu et al., 2020, J. Phys.: Condens. Matter 32, 015502). In our tests it is 0.7 eV too wide in TiO₂, whose shell is empty, and in LiCoO₂, whose cobalt has no moment, it is 6.5 eV where HSE06 gives 4.2.", "The study in r²SCAN has these doubts. At a charge of 0 a lower form was found that couldn't be counted, so its energy and levels aren't settled. The hybrid started only from its structures, so a level beside a charge of 0 isn't settled here either.", "At each structure's end our DFT code searched for a lower electronic state, with the net spin free. The atoms were held in that search, so it can miss a state that is lower only once they have moved. For the states that count it found none more than 0.03 eV lower.", "With r²SCAN, VASP also relaxed the states that are stable or nearly so in a larger supercell, of 144 atoms whose images lie 12.6 Å apart, and corrected them likewise. That changed their energies by −0.23 eV at 0, +0.09 eV at −1 and +0.14 eV at −2. DD-RSH-CAM wasn't run in that cell, and its energies at those charges are given the same changes. A still larger cell might move a level by up to as much again, either way. Any other charge takes the change of the nearest one that was repeated without a trapped carrier. Where its own hole is spread and not trapped, that state takes the change of the one without it.", "As the Fermi level rises through the gap, the defect's charge seems to go from 0 to −2. (0/−2) isn't settled, and came out 2.27 eV above the valence-band top and 5.07 eV below the conduction-band bottom. It takes more than one electron at once (negative U), and there the charge −1 lies 0.64 eV higher. No positive state was found to be stable in the gap.", "Counting from the valence-band top, the study from r²SCAN's energies, in HSE06's gap of 6.4 eV, has (0/−2) at 1.47 eV. That puts (0/−2) 4.90 eV below HSE06's conduction-band bottom. Not all of that study's levels are settled.", "At a charge of −2, it has 8 O at 2.37 to 2.51 Å, where Hf had 8 O at 2.07 to 2.38 Å. At a charge of 0, it has 7 O at 2.34 to 2.53 Å, where Hf had 8 O at 2.07 to 2.38 Å (of which 1 O is now 2.87 Å away), and one O atom has moved 1.2 Å away from the defect's site, and two O have formed a bond of 1.44 Å.", "The defect's own relaxation in DD-RSH-CAM gained 0.09 eV at 0, 0.03 eV at −1 and 0.01 eV at −2."]}, "run_times": ["HSE06 single point, with a search for lower states, in our DFT code (60 atoms): 285 s on 8 vCPUs (AMD EPYC).", "HSE06 relaxation, with a search for lower states, in our DFT code, 5 runs (60 atoms): 189 to 974 s each on 8 vCPUs (AMD EPYC, Intel Xeon).", "HSE06 band edges of the host in our DFT code (6 atoms): 10 s on 16 vCPUs (AMD EPYC).", "HSE06 relaxation of the host's own cell in our DFT code (6 atoms): 26 s on 8 vCPUs (Intel Xeon).", "HSE06 band edges of the host in our DFT code (6 atoms): 33 s on 8 vCPUs (Intel Xeon).", "DD-RSH-CAM single point, with a search for lower states, in our DFT code (60 atoms): 470 s on 8 vCPUs (AMD EPYC).", "DD-RSH-CAM relaxation, with a search for lower states, in our DFT code, 5 runs (60 atoms): 292 to 3,843 s each on 8 vCPUs (AMD EPYC, Intel Xeon).", "DD-RSH-CAM band edges of the host in our DFT code (6 atoms): 11 s on 16 vCPUs (AMD EPYC).", "DD-RSH-CAM relaxation of the host's own cell in our DFT code (6 atoms): 35 s on 8 vCPUs (AMD EPYC).", "DD-RSH-CAM band edges of the host in our DFT code (6 atoms): 24 s on 8 vCPUs (AMD EPYC).", "HSE06 single point of a reference in our DFT code, 2 runs (1 to 2 atoms): 17 to 61 s each on 8 vCPUs (AMD EPYC).", "r²SCAN single point, with a search for lower states, in our DFT code, 3 runs (60 atoms): 36 to 67 s each on 8 vCPUs (AMD EPYC).", "r²SCAN single point of a reference in our DFT code, 2 runs (1 to 2 atoms): 3 to 7 s each on 8 vCPUs (AMD EPYC)."]}